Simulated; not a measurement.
{"formula": "Sr4Ti3Nb2O15", "space_group": "R-3m", "property": "Bader charges", "method": {"name": "r²SCAN, with Bader's analysis of the density", "program": "our DFT code", "known_error": "In our tests on over 100 crystals, our DFT code's and VASP's mean charges of an element differed by 0.01 e in the median, and by about 0.3 e at most, in perchlorates, where our DFT code's match a calculation with all the electrons."}, "notes": ["Sites are numbered by element in the order of the structure's list, and are given only where an element's atoms differ by 0.05 e or more.", "A Bader charge is not an oxidation state: in a salt it's usually smaller, and in an alloy it also counts how the atoms share the space.", "Our own script averages the atoms' charges, and gives any maximum of the density on a bond between two like atoms of a non-metal or metalloid to those atoms.", "The remaining notes are on the crystal's structure and ground state.", "The gap in r²SCAN is typically 20 to 30% too narrow, by our tests."], "structure": {"cell": {"a": 5.551, "c": 34.091}, "sites": [["Sr", "6c", 0, 0, 0.0988], ["Sr", "6c", 0, 0, 0.3013], ["Ti", "3a", 0, 0, 0], ["Ti", "6c", 0, 0, 0.4], ["Nb", "6c", 0, 0, 0.2001], ["O", "9d", 0.5, 0, 0.5], ["O", "18h", 0.1634, 0.8366, 0.2357], ["O", "18h", 0.1666, 0.8334, 0.0331]], "relaxed_in": "r²SCAN", "starting_structure": "a calculated one from the Materials Project"}, "values": {"mean_charges_e": {"Sr": 1.64, "Ti": 2.35, "Nb": 2.9, "O": -1.29}, "charges_of_unlike_sites_e": {"O1": -1.24, "O2": -1.29, "O3": -1.32}, "mean_basin_volumes_Å3": {"Sr": 15.6, "Ti": 6.7, "Nb": 8.7, "O": 13.4}}, "ground_state": {"method": "r²SCAN", "program": "our DFT code", "energy_above_hull_meV_per_atom": 31, "magnetic_order": "none"}, "run_times": {"this_property": ["Our DFT code, r²SCAN single point with Bader charges (24 atoms, 196 k-points): 13 s on 16 vCPUs (AMD EPYC)."]}}